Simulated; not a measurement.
{"formula": "Fe4Ni5Zn", "space_group": "Pmmm", "property": "Bader charges", "method": {"name": "r²SCAN, with Bader's analysis of the density", "program": "our DFT code", "known_error": "In our tests on over 100 crystals, our DFT code's and VASP's mean charges of an element differed by 0.01 e in the median, and by about 0.3 e at most, in perchlorates, where our DFT code's match a calculation with all the electrons."}, "notes": ["A Bader charge is not an oxidation state: in a salt it's usually smaller, and in an alloy it also counts how the atoms share the space.", "Our own script averages the atoms' charges, and gives any maximum of the density on a bond between two like atoms of a non-metal or metalloid to those atoms.", "Electrons between the atoms, as in an electride, count as an atom's unless the density has a maximum there.", "The remaining notes are on the crystal's structure and ground state.", "r²SCAN puts the magnetic metals Cr, Fe and Co too low in energy beside many of their compounds, so one that has been made can seem unstable, most of all where that element is among its competing phases.", "r²SCAN can give a metal moments that are too large, or that the real one lacks, and can choose the wrong order."], "caution": "The crystal's structure or ground state is in some doubt; see the notes after the results.", "structure": {"cell": {"a": 2.535, "b": 3.495, "c": 12.736}, "sites": [["Fe", "2q", 0, 0, 0.0967], ["Fe", "2q", 0, 0, 0.2957], ["Ni", "1f", 0.5, 0.5, 0], ["Ni", "2t", 0.5, 0.5, 0.1976], ["Ni", "2t", 0.5, 0.5, 0.3973], ["Zn", "1c", 0, 0, 0.5]], "relaxed_in": "r²SCAN", "starting_structure": "a calculated one from the Alexandria database"}, "values": {"mean_charges_e": {"Fe": 0.34, "Ni": -0.31, "Zn": 0.18}, "mean_basin_volumes_Å3": {"Fe": 10.7, "Ni": 11.8, "Zn": 11.2}}, "ground_state": {"method": "r²SCAN", "program": "our DFT code", "energy_above_hull_meV_per_atom": 20, "magnetic_order": "ferromagnetic", "kind_of_order_is_decided_in_this_method": false}, "notes_on_the_results": {"notes": ["The remaining notes are on the crystal's structure and ground state.", "The magnetic order is undecided, since the lowest states are too close to rank with confidence."]}, "run_times": {"this_property": ["Our DFT code, r²SCAN single point with Bader charges (10 atoms, 728 k-points, spin-polarised): 53 s on 16 vCPUs (AMD EPYC)."]}}